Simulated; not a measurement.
{"formula": "Cu2NiGeSe4", "space_group": "C2", "property": "relaxed structure and formation energy", "method": {"name": "r²SCAN", "program": "dft", "known_error": "On magnetic metals in our tests, it missed measured formation enthalpies by 0.08 eV per atom and volumes by 2% on average. Its competing phases and elements may have used any of our builds. Put on one zero, their energies agreed within 0.13 meV per atom in nine of ten, but about one magnetic run in fifty ended in another state."}, "notes": ["A learned potential took the relaxation's first steps, and DFT finished it. No distortion of lower symmetry was looked for, except any that an order of spins or orbitals brings, so the crystal may be unstable against one.", "The hull is built from a list of measured and predicted phases of these elements, in the same method. Most of those were relaxed by a learned potential and then loosely by DFT, which in a few left the potential's cell as it was.", "In our tests the cohesive energies of 22 transition metals missed by 0.4 eV per atom on average, and a compound carries its elements' errors in proportion.", "A label such as Cu1 counts that element's sites, in the structure's order.", "Our list of phases has no other structure of this formula, so none was compared.", "r²SCAN can give a metal moments that are too large, or that the real one lacks, and can choose the wrong order."], "caution": "Some of these results are doubtful; see the notes after them.", "values": {"formation_energy_eV_per_atom": -0.295, "energy_above_hull_meV_per_atom": 30, "cohesive_energy_eV_per_atom": 3.6, "band_gap_eV": 0.0, "states_at_fermi_level_per_eV_per_atom": 0.1, "unenhanced_sommerfeld_coefficient_mJ_per_K2_per_mol_of_atoms": 0.23, "density_g_per_cm3": 5.67, "volume_Å3_per_atom": 21.04, "magnetic_order": "antiferromagnetic", "kind_of_order_is_decided_in_this_method": true, "net_moment_μB_per_formula_unit": 0.0, "dimensions_of_bonding": 3, "is_polar": true, "nearest_neighbours_Å": {"Ni–Se": 2.36, "Cu–Se": 2.38, "Ge–Se": 2.41}, "neighbours": {"Cu1 and Cu2": "4 Se at 2.38 to 2.39 Å [CuSe₄ tetrahedron]", "Ni": "4 Se (1 at 2.36, 1 at 2.38 and 2 at 2.40 Å) [NiSe₄ tetrahedron, angles 103 to 116°]", "Ge1 and Ge2": "4 Se at 2.41 to 2.42 Å [GeSe₄ tetrahedron]", "Se1, Se2, Se3 and Se4": "2 Cu at 2.38 to 2.39 Å, 1 Ni at 2.36 to 2.40 Å and 1 Ge at 2.41 to 2.42 Å"}, "shortest_distances_of_other_pairs_Å": {"Cu–Ni": 3.79, "Cu–Ge": 3.82, "Ni–Ge": 3.87, "Cu–Cu": 3.91}, "lowest_mixture_of_other_formulas": [{"formula": "Cu3GeSe4", "space_group": "I-42m", "share_of_atoms": 0.667, "formation_energy_eV_per_atom": -0.312, "structure_is_from": "OQMD"}, {"formula": "Ni3Se4", "space_group": "Fd-3m", "share_of_atoms": 0.208, "formation_energy_eV_per_atom": -0.368, "structure_is_from": "the Materials Project"}, {"formula": "NiGeSe", "space_group": "P2_1/c", "share_of_atoms": 0.107, "formation_energy_eV_per_atom": -0.325, "structure_is_from": "OQMD"}, {"formula": "GeSe2", "space_group": "P2_1/c", "share_of_atoms": 0.018, "formation_energy_eV_per_atom": -0.317, "structure_is_from": "the Materials Project"}], "energy_above_that_mixture_meV_per_atom": 30}, "structure": {"cell": {"a": 12.202, "b": 5.554, "c": 11.125, "beta": 116.73}, "sites": [["Cu", "4c", 0.2492, 0, 0.1273], ["Cu", "4c", 0.2493, 0.4982, 0.3752], ["Ni", "4c", 0.012, 0.0039, 0.7569], ["Ge", "2a", 0, 0.5159, 0], ["Ge", "2b", 0, 0.4862, 0.5], ["Se", "4c", 0.1254, 0.2358, 0.4334], ["Se", "4c", 0.1247, 0.7453, 0.6851], ["Se", "4c", 0.125, 0.7587, 0.1941], ["Se", "4c", 0.1284, 0.2589, 0.9431]], "relaxed_in": "r²SCAN", "before_relaxation": {"source": "a calculated one from the Alexandria database", "space_group": "I-42m", "cell": {"a": 5.549, "c": 11.118}, "sites": [["Cu", "4d", 0, 0.5, 0.25], ["Ni", "2a", 0, 0, 0], ["Ge", "2b", 0, 0, 0.5], ["Se", "8i", 0.238, 0.238, 0.1255]]}}, "notes_on_the_results": {"notes": ["The states at the Fermi level are averaged over about 0.1 eV. Its bands overlap so little that this average may be what gives it most of them, so they and the Sommerfeld coefficient are only rough.", "The crystal's relaxation began in space group I-42m with 8 atoms in the primitive cell, and didn't keep that symmetry.", "Through its 4 Se, each Cu shares corners with 4 Cu (Cu–Se–Cu 110 to 113°), 4 Ni and 4 Ge. Through its 4 Se, Ni shares corners with 8 Cu and 4 Ge. Through its 4 Se, each Ge shares corners with 8 Cu and 4 Ni.", "The formation energy is relative to fcc Cu, ferromagnetic fcc Ni, diamond Ge and trigonal Se.", "It has no gap, as the valence and conduction bands overlap, by at least 0.05 eV.", "Its bands, in r²SCAN, touch or overlap only slightly, and that functional can close a real gap."]}, "run_times": {"relaxation_and_ground_state": ["The learned potential PET-OMat, first guess at the structure, which DFT may not use (8 atoms): 11 s on 4 vCPUs (AMD EPYC).", "r²SCAN single point, 10 runs: from 14 s (8 atoms, 75 k-points, spin-polarised) to 74 s (8 atoms, 600 k-points, spin-polarised) on 4 vCPUs (AMD EPYC), summing to 5.2 min.", "r²SCAN single point, 10 runs (spin-polarised): from 21 s (16 atoms, 128 k-points, light settings) to 4.0 min (32 atoms, 128 k-points, light settings) on 16 vCPUs (AMD EPYC), summing to 19 min.", "r²SCAN relaxation, 5 runs (spin-polarised): from 16 s (8 atoms, 245 k-points, 5 steps) to 2.5 min (32 atoms, 60 k-points, 6 steps) on 16 vCPUs (AMD EPYC), summing to 7.0 min.", "r²SCAN single point with band energies, 2 runs (32 atoms, 256 k-points, spin-polarised): 2.5 min (bands at 13 k-points) and 5.3 min (bands at 112 k-points) on 16 vCPUs (AMD EPYC).", "Together these used 9.3 vCPU-hours."]}}